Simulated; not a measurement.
{"formula": "Nb12AlSn3", "space_group": "Pmmm", "property": "relaxed structure and formation energy", "method": {"name": "r²SCAN", "program": "dft", "known_error": "On alloys and other crystals with few anions or none in our tests, it missed measured formation enthalpies by 0.05 eV per atom and volumes by 1.5% on average. Its competing phases and elements may have used any of our builds. Put on one zero, their energies agreed within 0.13 meV per atom in nine of ten, but about one magnetic run in fifty ended in another state."}, "notes": ["A learned potential took the relaxation's first steps, and DFT finished it. No distortion of lower symmetry was looked for, except any that an order of spins or orbitals brings, so the crystal may be unstable against one.", "The values with spin–orbit coupling rest on a further run, with no atom moved. All the others leave it out.", "The hull is built from a list of measured and predicted phases of these elements, in the same method. Most of those were relaxed by a learned potential and then loosely by DFT, which in a few left the potential's cell as it was.", "In our tests the cohesive energies of 22 transition metals missed by 0.4 eV per atom on average, and a compound carries its elements' errors in proportion.", "The states at the Fermi level are averaged over about 0.1 eV.", "A label such as Nb1 counts that element's sites, in the structure's order.", "The formation energy is relative to bcc Nb, fcc Al and grey Sn.", "Our list of phases has no other structure of this formula, so none was compared.", "r²SCAN puts grey tin, the reference for Sn, about 0.1 eV per atom too far below white tin, the metal (against the real difference in Mehl et al., arXiv:2010.07168). So a metal's formation energy can be about 0.1 eV too high for each Sn atom, as our fit to measured intermetallics also finds, with a wide scatter. That changes its energy above the hull only where elemental Sn is a competing phase."], "values": {"formation_energy_eV_per_atom": -0.224, "energy_above_hull_meV_per_atom": 11, "cohesive_energy_eV_per_atom": 5.88, "band_gap_eV": 0.0, "states_at_fermi_level_per_eV_per_atom": 1.4, "unenhanced_sommerfeld_coefficient_mJ_per_K2_per_mol_of_atoms": 3.31, "density_g_per_cm3": 8.47, "volume_Å3_per_atom": 18.35, "magnetic_order": "none", "formation_energy_with_spin_orbit_eV_per_atom": -0.225, "band_gap_with_spin_orbit_eV": 0.0, "states_at_fermi_level_with_spin_orbit_per_eV_per_atom": 1.4, "dimensions_of_bonding": 3, "is_polar": false, "nearest_neighbours_Å": {"Nb–Nb": 2.5, "Nb–Al": 2.87, "Nb–Sn": 2.95}, "neighbours": {"Nb1 and Nb3": "10 Nb (2 at 2.50 to 2.76 and 8 at 3.16 to 3.24 Å), 2 Al at 2.92 Å and 2 Sn at 2.97 to 2.98 Å", "Nb2 and Nb4": "10 Nb (2 at 2.59 to 2.68 and 8 at 3.23 to 3.31 Å) and 4 Sn at 2.95 to 2.96 Å", "Nb5": "10 Nb (2 at 2.57 to 2.70 and 8 at 3.16 to 3.31 Å), 1 Al at 2.87 Å and 3 Sn (2 at 2.96 and 1 at 3.00 Å)", "Al": "12 Nb (4 at 2.87 and 8 at 2.92 Å) [distorted icosahedron]", "Sn1 and Sn2": "12 Nb at 2.95 to 3.00 Å [icosahedron]"}, "lowest_mixture_of_other_formulas": [{"formula": "Nb3Sn", "space_group": "Pm-3n", "share_of_atoms": 0.75, "formation_energy_eV_per_atom": -0.226, "structure_is_from": "the Materials Project"}, {"formula": "Nb2Al", "space_group": "P4_2/mnm", "share_of_atoms": 0.188, "formation_energy_eV_per_atom": -0.349, "structure_is_from": "the Materials Project"}, {"formula": "Nb", "share_of_atoms": 0.062}], "energy_above_that_mixture_meV_per_atom": 11}, "structure": {"cell": {"a": 5.266, "b": 5.277, "c": 10.566}, "sites": [["Nb", "2i", 0.2625, 0, 0], ["Nb", "2j", 0.246, 0, 0.5], ["Nb", "2r", 0, 0.5, 0.1199], ["Nb", "2r", 0, 0.5, 0.3737], ["Nb", "4v", 0.5, 0.2562, 0.2431], ["Al", "1f", 0.5, 0.5, 0], ["Sn", "1h", 0.5, 0.5, 0.5], ["Sn", "2q", 0, 0, 0.2495]], "relaxed_in": "r²SCAN", "before_relaxation": {"source": "a calculated one from the Alexandria database", "space_group": "Pmmm", "cell": {"a": 5.303, "b": 5.314, "c": 10.565}, "sites": [["Nb", "2i", 0.2608, 0, 0], ["Nb", "2j", 0.2492, 0, 0.5], ["Nb", "2r", 0, 0.5, 0.1214], ["Nb", "2r", 0, 0.5, 0.3736], ["Nb", "4v", 0.5, 0.2528, 0.2433], ["Al", "1f", 0.5, 0.5, 0], ["Sn", "1h", 0.5, 0.5, 0.5], ["Sn", "2q", 0, 0, 0.25]]}}, "notes_on_the_results": {"notes": ["The relaxed crystal is itself among the listed phases, one from Alexandria.", "No lower state came from starting with parallel or opposed spins."]}, "run_times": {"relaxation_and_ground_state": ["The learned potential PET-MAD, first guess at the structure, which DFT may not use (16 atoms): 10 s on 4 vCPUs (AMD EPYC).", "r²SCAN single point, 2 runs (16 atoms): 21 s (144 k-points, light settings) and 41 s (36 k-points, spin-polarised) on 4 vCPUs (AMD EPYC).", "r²SCAN single point, 13 runs (16 atoms): from 9 s (294 k-points) to 26 s (144 k-points, spin-polarised, light settings) on 16 vCPUs, summing to 3.5 min.", "r²SCAN relaxation, 2 runs (16 atoms): 16 s (144 k-points, 6 steps) and 28 s (294 k-points, 7 steps) on 16 vCPUs (AMD EPYC).", "r²SCAN single point with band energies (16 atoms, 144 k-points, bands at 162 k-points): 15 s on 16 vCPUs (AMD EPYC).", "r²SCAN single point with density of states (16 atoms, 64 k-points, 512-point k-mesh for the density of states): 14 s on 16 vCPUs (AMD EPYC).", "r²SCAN+SOC single point with density of states (16 atoms, 64 k-points, 512-point k-mesh for the density of states): 43 s on 16 vCPUs (AMD EPYC).", "Together these used 91 vCPU-minutes."]}}